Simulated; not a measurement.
{"series": "Knocking atoms off bare Mo(110), then modified (added F: 1 in the cell, or 1.2 per nm²), along the normal", "what_changes": "the kicked atoms", "about": "These values are gathered from the members' own records, and the series may have further members that aren't given here. A pair of members is compared in the methods that have both. The methods disagree on it if two put it in opposite orders, each by more than any stated margin, and it's otherwise too close to tell if one is within that margin. Signs are counted likewise. A percentage is null where the mean size is within the margin. Agreement between methods doesn't show that they're right.", "quantities": [{"quantity": "the least kick that takes it off, in eV", "methods_and_checks": ["Molecular dynamics in r²SCAN in VASP, on few k-points, with each threshold found to within 3%. Where surfaces are compared, each has one site, chosen for its few bonds to the host, and beside a foreign atom if any is. It needn't be the easiest site. A group's atoms all get the same velocity, and the threshold for a recoil of just one of them could be quite different. A sample was searched again in other functionals. Three thresholds in r²SCAN were checked against electron-beam damage. A threshold's largest part is the energy to free an atom, which was checked by 24 elements' cohesive energies, without zero-point or spin–orbit terms. In r²SCAN those are a mean of 0.36 eV (6%) off, and the differences between elements 0.51 eV (25%), of which 94% have the right sign. The three thresholds meet the marks that were set beforehand, but those differences miss theirs, of 20%, so a comparison between elemental solids is rough."], "members": [{"member": "F from atom 60, with 3 bonds to Mo", "note": "Its own record lists doubts.", "r²SCAN": 5.3}, {"member": "Mo from atom 50, with 11 bonds to F and Mo", "note": "It probably has to squeeze past another atom.", "r²SCAN": 8.0}, {"member": "MoF from atom 50, with 12 bonds to Mo", "note": "Its own record lists doubts.", "r²SCAN": 8.77}]}, {"quantity": "the frozen removal energy, in eV", "methods_and_checks": ["In VASP, on few k-points. The energy to take the kicked atoms far away with every atom frozen, theirs and the slab's, as single points on the r²SCAN structure. The slab and the free atoms are each neutral, and each the lowest that a few starting spins led to. The other methods start from r²SCAN's electronic states, and only rVV10 has long-range dispersion. Nothing relaxes, so it's more than a desorption energy. It can't be measured."], "members": [{"member": "F from atom 60, with 3 bonds to Mo", "note": "Its own record lists doubts.", "r²SCAN": 5.21, "r²SCAN+rVV10": 5.29, "PBEsol": 5.51, "RPBE": 4.75}, {"member": "Mo from atom 50, with 11 bonds to F and Mo", "r²SCAN": 7.0, "r²SCAN+rVV10": 7.41, "PBEsol": 8.63, "RPBE": 6.65}, {"member": "MoF from atom 50, with 12 bonds to Mo", "note": "Its own record lists doubts.", "r²SCAN": 8.64, "r²SCAN+rVV10": 9.09, "PBEsol": 10.05, "RPBE": 7.77}], "agreement": {"margin": 0.1, "all methods": {"on_each_member's_sign": {"agree": 3, "disagree": 0}, "on_each_pair's_order": {"agree": 3, "disagree": 0}}, "r²SCAN+rVV10 against r²SCAN": {"on_each_member's_sign": {"agree": 3, "disagree": 0}, "on_each_pair's_order": {"agree": 3, "disagree": 0}, "mean_difference": 0.313, "mean_absolute_difference_as_percent_of_the_mean_size": 4.5, "mean_absolute_difference_in_changes_between_members_as_percent_of_their_mean_size": 10.8}, "PBEsol against r²SCAN": {"on_each_member's_sign": {"agree": 3, "disagree": 0}, "on_each_pair's_order": {"agree": 3, "disagree": 0}, "mean_difference": 1.11, "mean_absolute_difference_as_percent_of_the_mean_size": 16.0, "mean_absolute_difference_in_changes_between_members_as_percent_of_their_mean_size": 38.8}, "RPBE against r²SCAN": {"on_each_member's_sign": {"agree": 3, "disagree": 0}, "on_each_pair's_order": {"agree": 3, "disagree": 0}, "mean_difference": -0.56, "mean_absolute_difference_as_percent_of_the_mean_size": 8.1, "mean_absolute_difference_in_changes_between_members_as_percent_of_their_mean_size": 15.2}}}]}